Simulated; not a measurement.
{"formula": "Y3RhO6", "space_group": "R-3", "property": "electric field gradients and quadrupole couplings", "method": {"name": "r²SCAN", "program": "dft", "known_error": "In our tests on 74 crystals, 83 quadrupole couplings of various elements lay typically 10% from the measured ones, and within 25% four times in five, though small ones can be far off."}, "notes": ["The gradients are for atoms at rest. Vzz is the tensor's principal value of largest size. A coupling is the size of eQVzz/h, for the isotope's tabulated quadrupole moment Q (Stone, IAEA, INDC(NDS)-0833, 2021). A site's number counts its element's sites in the structure's order.", "The remaining notes are on the crystal's structure and ground state.", "In our tests on compounds of Rh, Ir, Pd, Pt or Au with oxygen or a halogen, the gap in r²SCAN was typically 30 to 50% narrower than HSE06's, which may itself be too wide."], "structure": {"cell": {"a": 9.46, "c": 10.572}, "sites": [["Y", "18f", 0.0439, 0.2668, 0.1982], ["Rh", "3a", 0, 0, 0], ["Rh", "3b", 0, 0, 0.5], ["O", "18f", 0.0291, 0.1885, 0.885], ["O", "18f", 0.0296, 0.207, 0.4025]], "relaxed_in": "r²SCAN", "starting_structure": "a calculated one from the Alexandria database"}, "values": {"sites": {"Y": {"Vzz_1e21_V_per_m2": -5.97, "asymmetry": 0.66}, "Rh1": {"Vzz_1e21_V_per_m2": 0.011, "asymmetry": 0.0}, "Rh2": {"Vzz_1e21_V_per_m2": -4.84, "asymmetry": 0.0}, "O1": {"Vzz_1e21_V_per_m2": 7.53, "asymmetry": 0.13, "Vzz_axis": "towards a neighbouring Rh", "isotope": "17O", "quadrupole_coupling_size_MHz": 4.66, "highest_NQR_line_MHz": 1.39}, "O2": {"Vzz_1e21_V_per_m2": 7.53, "asymmetry": 0.05, "Vzz_axis": "towards a neighbouring Rh", "isotope": "17O", "quadrupole_coupling_size_MHz": 4.66, "highest_NQR_line_MHz": 1.4}}}, "ground_state": {"method": "r²SCAN", "program": "dft", "energy_above_hull_meV_per_atom": 32, "magnetic_order": "none"}, "notes_on_the_results": {"notes": ["By Löwdin's projections, O1's p orbital along the axis of Vzz holds 1.55 electrons, and the two across it 1.73 each on average; O2's p orbital along the axis of Vzz holds 1.56 electrons, and the two across it 1.72 each on average. These counts move charge from anions to cations, so they compare only between sites with like neighbours, and to about 0.03 electron. In our tests an imbalance of under 0.2 electron followed the gradient poorly."]}, "run_times": {"this_property": ["r²SCAN single point with electric field gradients (20 atoms, 160 k-points): 6 s on 16 vCPUs (AMD EPYC).", "r²SCAN single point (20 atoms, 160 k-points): 12 s on 16 vCPUs (AMD EPYC).", "Together these used 4.8 vCPU-minutes."]}}